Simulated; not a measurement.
{"formula": "Hf2CuGe", "space_group": "P2_1/m", "property": "vacancy", "of": {"defect": "Hf vacancy", "site": ["Hf", "2e", 0.2042, 0.25, 0.4314], "ends_as": "Cu on Hf's site beside a vacancy of Cu", "charge": 0}, "method": {"name": "r²SCAN supercell, relaxed in a fixed cell", "program": "dft", "known_error": "In 25 pure metals the vacancy's energy was 0.3 eV from the measured one on average and up to 1.1 eV off; no alloy or metallic compound was checked, and of magnetic compounds only two oxides, whose O vacancies were 0.3 and 0.9 eV too high."}, "notes": ["It is in a supercell of 64 atoms that repeats every 10.6 Å.", "In the compound the chemical potential of Hf is at most its element's, and wherever it is lower, the vacancy costs less by as much.", "An element's sites are numbered in the order in which the structure lists them.", "The values leave out spin–orbit coupling."], "values": {"formation_energy_with_its_atom_put_in_its_element_eV": 3.38, "the_same_with_no_atom_moved_eV": 3.9, "element_as": "hcp Hf (space group P6_3/mmc)", "change_of_net_moment_muB": 0.0}, "structure": {"cell": {"a": 5.327, "b": 3.736, "c": 7.577, "beta": 110.67}, "sites": [["Hf", "2e", 0.2042, 0.25, 0.4314], ["Hf", "2e", 0.2113, 0.25, 0.9221], ["Cu", "2e", 0.6535, 0.25, 0.2901], ["Ge", "2e", 0.6564, 0.25, 0.7899]], "relaxed_in": "r²SCAN", "starting_structure": "a calculated one from the Alexandria database"}, "ground_state": {"method": "r²SCAN", "program": "dft", "energy_above_hull_meV_per_atom": 50, "magnetic_order": "none"}, "notes_on_the_results": {"notes": ["Of the sites that DFT relaxed, the cheapest is Hf1.", "Relaxing moves the nearest atoms: 4 Cu by between 2.30 Å inwards and 0.03 Å outwards; 3 Ge by between 0.11 Å inwards and 0.03 Å outwards. That counts only the distance from the site, and the whole move is up to 3.08 Å. One Cu atom moves into the empty site and leaves its own, so the defect is an antisite beside a vacancy of Cu. The distances that shorten by 0.4 Å or more, to under 3.6 Å, are 1 Cu–Cu from 4.35 to 2.51 Å, 1 Cu–Hf from 5.97 to 2.98 Å, 1 Cu–Hf from 4.64 to 3.04 Å, 1 Cu–Cu from 3.74 to 2.62 Å, 1 Cu–Ge from 5.32 to 2.58 Å, 1 Cu–Hf from 4.66 to 3.28 Å and 4 more, which may include new bonds.", "A learned potential (PET-OMat) gave DFT its first guesses. It also pushed the atoms around this vacancy to look for other minima, and the lowest that it reached in that way led DFT to the form that counts. Such a search can miss a still lower one. Also relaxed: Hf2, 0.09 eV higher (its largest move is Ge's 0.12 Å); Hf1 from its first guess, 0.31 eV higher (its largest move is Hf's 0.12 Å). Part of that comparison is only on the relaxation's coarser k-points."]}, "run_times": {"this_property": ["The learned potential PET-OMat, relaxations of a supercell with a vacancy (63 atoms, 2 defect positions): 28 s on 16 vCPUs (Intel Xeon).", "r²SCAN relaxation in a fixed cell, 4 runs (12 k-points): from 51 s (63 atoms, 4 steps) to 3.0 min (64 atoms, 4 steps) on 16 vCPUs, summing to 6.7 min.", "r²SCAN single point, 11 runs: from 14 s (8 atoms, 1,176 k-points) to 15 min (63 atoms, 147 k-points) on 16 vCPUs, summing to 42 min.", "r²SCAN single point (8 atoms, 96 k-points): 17 s on 4 vCPUs (Intel Xeon).", "Together these used 13 vCPU-hours.", "Its runs, timed or not, include those on the perfect crystal, but not any shared ones behind its element's energy."]}}